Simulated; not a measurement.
{"formula": "Y4CuO7", "space_group": "C2/m", "property": "relaxed structure and formation energy", "method": {"name": "r²SCAN", "program": "dft", "known_error": "On oxides and halides in our tests, it missed measured formation enthalpies by 0.07 eV per atom and volumes by 1% on average. Its competing phases and elements may have used any of our builds. Put on one zero, their energies agreed within 0.13 meV per atom in nine of ten, but about one magnetic run in fifty ended in another state."}, "notes": ["The hull is built from a list of measured and predicted phases of these elements, in the same method. Most of those were relaxed by a learned potential and then loosely by DFT, which in a few left the potential's cell as it was.", "In our tests the cohesive energies of 22 transition metals missed by 0.4 eV per atom on average, and a compound carries its elements' errors in proportion.", "A label such as Y1 counts that element's sites, in the structure's order.", "The formation energy is relative to hcp Y (ferromagnetic in r²SCAN, unlike the real metal; the moments lower that metal by about 40 meV per Y atom), fcc Cu and O₂ molecules.", "Our list of phases has no other structure of this formula, so none was compared.", "Its gap is called direct or indirect in the zone of the magnetic cell, which is twice as large as the crystal's primitive cell and folds its bands.", "r²SCAN can choose the wrong magnetic order, or give one to a crystal that really has none."], "caution": "Some of these results are doubtful; see the notes after them.", "values": {"formation_energy_eV_per_atom": -3.296, "energy_above_hull_meV_per_atom": 59, "cohesive_energy_eV_per_atom": 6.65, "band_gap_eV": 1.33, "gap_is_direct": false, "least_direct_gap_eV": 1.34, "density_g_per_cm3": 5.71, "volume_Å3_per_atom": 12.88, "magnetic_order": "antiferromagnetic", "kind_of_order_is_decided_in_this_method": true, "net_moment_μB_per_formula_unit": 0.0, "dimensions_of_bonding": 3, "is_polar": false, "nearest_neighbours_Å": {"Cu–O": 1.92, "Y–O": 2.19}, "neighbours": {"Y1": "7 O at 2.19 to 2.58 Å and 2 Cu at 3.04 Å [1 more O at 3.26 Å]", "Y2": "8 O (5 at 2.24 to 2.33 and 3 at 2.70 to 2.88 Å) [YO₈ cube]", "Cu": "4 O at 1.92 Å and 4 Y at 3.04 Å [CuO₄ square]", "O1": "2 Cu at 1.92 Å (180° apart) and 4 Y (2 at 2.35 and 2 at 2.88 Å)", "O2": "1 Cu at 1.92 Å and 5 Y (1 at 2.35, 2 at 2.58 and 2 at 2.70 Å)", "O3 and O4": "4 Y at 2.19 to 2.33 Å"}, "shortest_distances_of_other_pairs_Å": {"Y–Y": 3.41, "Cu–Cu": 3.84}, "lowest_mixture_of_other_formulas": [{"formula": "Y2O3", "space_group": "Ia-3", "share_of_atoms": 0.833, "formation_energy_eV_per_atom": -3.871, "structure_is_from": "the Materials Project"}, {"formula": "CuO", "space_group": "C2/c", "share_of_atoms": 0.167, "formation_energy_eV_per_atom": -0.771, "structure_is_from": "the Materials Project"}], "energy_above_that_mixture_meV_per_atom": 59}, "structure": {"cell": {"a": 12.511, "b": 3.842, "c": 8.905, "beta": 133.77}, "sites": [["Y", "4i", 0.2531, 0, 0.8446], ["Y", "4i", 0.4134, 0, 0.6044], ["Cu", "2a", 0, 0, 0], ["O", "2b", 0, 0.5, 0], ["O", "4i", 0.0899, 0, 0.8917], ["O", "4i", 0.2056, 0, 0.5575], ["O", "4i", 0.3664, 0, 0.3026]], "relaxed_in": "r²SCAN", "before_relaxation": {"source": "a calculated one from the Alexandria database", "space_group": "C2/m", "cell": {"a": 12.567, "b": 3.892, "c": 8.994, "beta": 133.51}, "sites": [["Y", "4i", 0.2531, 0, 0.8441], ["Y", "4i", 0.4123, 0, 0.6017], ["Cu", "2a", 0, 0, 0], ["O", "2b", 0, 0.5, 0], ["O", "4i", 0.0911, 0, 0.8934], ["O", "4i", 0.2046, 0, 0.5564], ["O", "4i", 0.3665, 0, 0.3031]]}}, "notes_on_the_results": {"notes": ["A learned potential took the relaxation's first steps, and DFT finished it. Its relaxation looked for no distortion of lower symmetry, except any that an order of spins or orbitals brings. A separate calculation of its harmonic phonons, in the same method, gave an imaginary mode. That may mean that the crystal would distort at 0 K, but in a metal or a magnet it can also be only an error of that calculation. These values are for the structure as given.", "Through its 7 O, Y1 shares a face with 1 Y, edges with 9 Y and 2 Cu, and corners with 3 Y and 1 Cu. Through its 8 O, Y2 shares a face with 1 Y, edges with 10 Y and 2 Cu, and corners with 3 Y. Through its 4 O, Cu shares edges with 8 Y, and corners with 2 Y and 2 Cu (Cu–O–Cu 180°).", "Without a U, the gap in r²SCAN of a compound with moments on an open d shell can be several times too narrow."]}, "run_times": {"relaxation_and_ground_state": ["The learned potential PET-MAD, first guess at the structure, which DFT may not use (12 atoms): 13 s on 4 vCPUs (AMD EPYC).", "r²SCAN single point, 5 runs (12 atoms): from 8 s (192 k-points, light settings) to 12 s (180 k-points, light settings) on 4 vCPUs (AMD EPYC), summing to 48 s.", "r²SCAN single point, 9 runs: from 7 s (12 atoms, 180 k-points, spin-polarised, light settings) to 25 s (24 atoms, 144 k-points, spin-polarised) on 16 vCPUs (AMD EPYC), summing to 2.4 min.", "r²SCAN relaxation, 7 runs: from 11 s (12 atoms, 648 k-points, 5 steps) to 16 s (12 atoms, 300 k-points, spin-polarised, 4 steps) on 16 vCPUs (AMD EPYC), summing to 97 s.", "r²SCAN single point with band energies, 3 runs (24 atoms, 144 k-points, spin-polarised): from 24 s (bands at 15 k-points) to 38 s (bands at 140 k-points) on 16 vCPUs (AMD EPYC), summing to 93 s.", "Together these used 94 vCPU-minutes."]}}